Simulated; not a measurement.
{"formula": "Ca5YMg4", "space_group": "Pmmm", "property": "altermagnetism and spin splitting", "method": {"name": "r²SCAN", "program": "dft", "known_error": "Its classing of a given order agreed with a second analysis for all 137 antiferromagnets in our tests, so it is as sure as the calculated order and structure."}, "notes": ["These values belong to the calculated collinear order, which may well not be the real one, and another order would have others.", "The remaining notes are on the crystal's structure and ground state.", "r²SCAN can give a metal moments that are too large, or that the real one lacks, and can choose the wrong order."], "values": {"is_altermagnet": false, "largest_spin_moment_within_a_sphere_μB": 0.57}, "structure": {"cell": {"a": 3.914, "b": 7.919, "c": 21.071}, "sites": [["Ca", "1a", 0, 0, 0], ["Ca", "1e", 0, 0.5, 0], ["Ca", "2q", 0, 0, 0.1894], ["Ca", "2q", 0, 0, 0.3865], ["Ca", "2r", 0, 0.5, 0.1927], ["Ca", "2r", 0, 0.5, 0.3788], ["Y", "2p", 0.5, 0.2703, 0.5], ["Mg", "4v", 0.5, 0.2389, 0.288], ["Mg", "4v", 0.5, 0.253, 0.0947]], "relaxed_in": "r²SCAN", "starting_structure": "a calculated one from the Alexandria database"}, "ground_state": {"method": "r²SCAN", "program": "dft", "energy_above_hull_meV_per_atom": 56, "magnetic_order": "antiferromagnetic"}, "notes_on_the_results": {"notes": ["In the calculated order, spins are parallel out to 3.91 Å, and opposed in all of the Y–Y pairs at 4.28 Å and in none at 5.34 Å. The real crystal's pattern can be another.", "It isn't an altermagnet, since a translation takes one spin's atoms to the other's, which makes the two spins' bands the same at every k-point. None of the orders that were searched is one.", "The remaining notes are on the crystal's structure and ground state.", "The crystal's relaxation began in space group P4/mmm with 10 atoms in the primitive cell, and didn't keep that symmetry.", "Against the structure on which the magnetic orders were first compared, the lowest one's relaxation shifts atoms by up to 0.16 Å."]}}